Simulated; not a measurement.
{"formula": "Hf5Sn2", "space_group": "Cmcm", "property": "Mössbauer parameters", "of": {"nucleus": "119Sn"}, "method": {"name": "r²SCAN", "program": "dft", "known_error": "In our tests its isomer shifts missed 27 measured ones by 0.12 mm/s on average, and its splittings were typically a quarter off, and too large for tin(II)."}, "notes": ["The parameters are for atoms at rest. Velocities are for the γ ray of 23.87 keV. The splitting has the sign of eQVzz, for the excited level's tabulated quadrupole moment Q of −132 mb (Stone, IAEA, INDC(NDS)-0833, 2021). A site's number counts its element's sites in the structure's order.", "The isomer shift is against CaSnO₃ or SnO₂, from the density at the nucleus by a straight line that is fitted to the measured shifts of 27 sites. How well it ranks similar crystals hasn't been tested.", "Spin–orbit coupling is left out, which can move the gradients at and beside Hf and Sn. In our tests it moved some heavy elements' by next to nothing, and Bi's in Bi₂Se₃ by over half."], "structure": {"cell": {"a": 4.19, "b": 35.942, "c": 4.166}, "sites": [["Hf", "4c", 0, 0.0309, 0.25], ["Hf", "4c", 0, 0.2498, 0.25], ["Hf", "4c", 0, 0.4673, 0.25], ["Hf", "4c", 0, 0.6088, 0.25], ["Hf", "4c", 0, 0.8239, 0.25], ["Sn", "4c", 0, 0.6894, 0.25], ["Sn", "4c", 0, 0.9054, 0.25]], "relaxed_in": "r²SCAN", "starting_structure": "a calculated one from the Alexandria database"}, "values": {"sites": {"Sn1": {"isomer_shift_mm_per_s": 1.56, "quadrupole_splitting_mm_per_s": 0.44, "Vzz_1e21_V_per_m2": -5.35, "asymmetry": 0.07, "Vzz_axis": "along b (towards a neighbouring Hf)"}, "Sn2": {"isomer_shift_mm_per_s": 1.58, "quadrupole_splitting_mm_per_s": 0.25, "Vzz_1e21_V_per_m2": -3.01, "asymmetry": 0.26, "Vzz_axis": "along b (towards a neighbouring Hf)"}}, "mean_isomer_shift_mm_per_s": 1.57}, "ground_state": {"method": "r²SCAN", "program": "dft", "energy_above_hull_meV_per_atom": 39, "magnetic_order": "none"}, "notes_on_the_results": {"notes": ["By Löwdin's projections, Sn1's valence shell holds 1.28 s and 3.24 p electrons, of which the p orbital along the axis of Vzz holds 1.14 electrons, and the two across it 1.05 each on average; Sn2's valence shell holds 1.30 s and 3.26 p electrons, of which the p orbital along the axis of Vzz holds 1.13 electrons, and the two across it 1.07 each on average. These counts move charge from anions to cations, so they compare only between sites with like neighbours, and to about 0.03 electron. In our tests an imbalance of under 0.2 electron followed the gradient poorly. In a few test crystals an s electron was worth about +3.6 mm/s of shift, and a p electron −0.4."]}, "run_times": {"this_property": ["r²SCAN single point with electric field gradients, 2 runs (14 atoms): 48 s (675 k-points) and 52 s (288 k-points) on 16 vCPUs (Intel Xeon).", "r²SCAN single point (14 atoms, 288 k-points): 65 s on 16 vCPUs (Intel Xeon).", "Together these used 44 vCPU-minutes."]}}